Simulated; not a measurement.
{"formula": "C8H6BrNS", "space_group": "P2_12_12_1", "property": "Bader charges", "method": {"name": "r²SCAN+rVV10, with Bader's analysis of the density", "program": "our DFT code", "known_error": "In our tests on over 100 crystals, our DFT code's and VASP's mean charges of an element differed by 0.01 e in the median, and by about 0.3 e at most, in perchlorates, where our DFT code's match a calculation with all the electrons."}, "notes": ["Sites are numbered by element in the order of the structure's list, and are given only where an element's atoms differ by 0.05 e or more.", "A Bader charge is not an oxidation state: in a salt it's usually smaller, and in an alloy it also counts how the atoms share the space.", "Our own script averages the atoms' charges, and gives any maximum of the density on a bond between two like atoms of a non-metal or metalloid to those atoms.", "The remaining notes are on the crystal's structure and ground state.", "In a crystal of molecules, the gap in r²SCAN+rVV10 was typically 35 to 45% narrower than by G₀W₀ in our tests."], "structure": {"cell": {"a": 6.102, "b": 7.013, "c": 19.161}, "sites": [["C", "4a", 0.0671, 0.158, 0.0587], ["C", "4a", 0.0685, 0.0796, 0.8507], ["C", "4a", 0.066, 0.3507, 0.2595], ["C", "4a", 0.1027, 0.7853, 0.4116], ["C", "4a", 0.1244, 0.548, 0.6897], ["C", "4a", 0.1197, 0.9807, 0.4154], ["C", "4a", 0.1971, 0.9409, 0.8814], ["C", "4a", 0.2433, 0.6871, 0.7208], ["H", "4a", 0.0155, 0.0999, 0.0083], ["H", "4a", 0.1007, 0.0381, 0.0934], ["H", "4a", 0.1594, 0.7903, 0.879], ["H", "4a", 0.1765, 0.4003, 0.6946], ["H", "4a", 0.2183, 0.2378, 0.0505], ["H", "4a", 0.2014, 0.8373, 0.7163], ["N", "4a", 0.0923, 0.8739, 0.2079], ["S", "4a", 0.1786, 0.3039, 0.8654], ["Br", "4a", 0.0879, 0.6307, 0.0365]], "relaxed_in": "r²SCAN+rVV10", "starting_structure": "a measured one from the Crystallography Open Database"}, "values": {"mean_charges_e": {"C": 0.07, "H": 0.09, "N": -1.31, "S": 0.27, "Br": -0.06}, "charges_of_unlike_sites_e": {"C1": -0.01, "C2": -0.19, "C3": 0.9, "C4": -0.18, "C5": 0.02, "C6": -0.06, "C7": 0.02, "C8": 0.08, "H1": 0.05, "H2": 0.08, "H3": 0.1, "H4": 0.12, "H5": 0.05, "H6": 0.13}, "mean_basin_volumes_Å3": {"C": 10.3, "H": 6.1, "N": 21.5, "S": 25.4, "Br": 35.4}}, "ground_state": {"method": "r²SCAN+rVV10", "program": "our DFT code", "energy_above_hull_meV_per_atom": 338, "magnetic_order": "none"}, "notes_on_the_results": {"notes": ["The remaining notes are on the crystal's structure and ground state.", "Its volume ends 5% smaller than in the measured structure from which it began. The calculation leaves out thermal and zero-point expansion."]}, "run_times": {"this_property": ["Our DFT code, r²SCAN+rVV10 single point with Bader charges (68 atoms, 50 k-points): 45 s on 16 vCPUs (AMD EPYC)."]}}